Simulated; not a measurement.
{"formula": "SrGaF5", "space_group": "C2/c", "property": "Seebeck coefficient against doping and temperature", "of": {"carriers": "electrons"}, "method": {"name": "Boltzmann equation at a constant relaxation time, on HSE06's bands with spin–orbit coupling, as our own script fitted them to its levels and r²SCAN's", "program": "The DFT code and BoltzTraP2 26.3.1", "known_error": "In our only tests with gaps over 1 eV in r²SCAN, on three oxides and TiCoSb, whose gaps reach 2.2 eV, it fell short of all 14 measured coefficients, typically by a third."}, "notes": ["BoltzTraP2 interpolated the bands from 120 k-points that symmetry leaves distinct, and misses further points near the edges by about 1 meV.", "Each mass is that of one parabolic band with as many electrons and the same conductivity or Seebeck coefficient.", "The values without an axis are for grains of all orientations side by side. In so low a symmetry the axes are the conductivity's principal ones, which are found anew at each doping and temperature.", "While one sign of carrier conducts, the coefficient depends on how the relaxation time changes with energy, and not on its length. The second set of values has scattering in proportion to the density of states, which in doped crystals missed measurements by more, nearly always falling short, and sometimes had the wrong sign.", "The highest power factor is sought among the dopings of 10¹⁷ to 10²¹ per cm³ that give the coefficient the carriers' own sign, and leave the Fermi level within 0.5 eV of the gap.", "Doping only moves the Fermi level in the static crystal's bands, which is crude at 10²¹ per cm³. Phonon drag and polarons are left out, and whether the crystal can be so doped or so heated isn't calculated.", "The remaining notes are on the crystal's structure and ground state.", "The gap of a halide in r²SCAN is typically 25 to 35% too narrow, by our tests."], "caution": "Some of these results are doubtful; see the notes after them.", "values": {"net_doping_per_cm3": [1e+18, 1e+19, 1e+20, 1e+21], "seebeck_coefficient_microvolt_per_K": {"300 K": [-420, -228, -76, null], "600 K": [-509, -313, -135, null], "900 K": [-562, -365, -179, null]}, "seebeck_coefficient_with_scattering_by_density_of_states_microvolt_per_K": {"300 K": [-373, -186, -51, null], "600 K": [-462, -268, -98, null], "900 K": [-514, -317, -136, null]}, "seebeck_coefficient_by_axis_microvolt_per_K": {"best conducting": {"300 K": [-420, -228, -77, null], "600 K": [-510, -314, -136, null], "900 K": [-564, -367, -181, null]}, "second": {"300 K": [-420, -228, -75, null], "600 K": [-508, -312, -134, null], "900 K": [-561, -364, -177, null]}, "third": {"300 K": [-421, -228, -76, null], "600 K": [-509, -313, -135, null], "900 K": [-562, -365, -178, null]}}, "conductivity_over_relaxation_time_1e18_per_ohm_m_s": {"300 K": [0.049, 0.49, 4.8, null], "600 K": [0.048, 0.48, 4.7, null], "900 K": [0.047, 0.47, 4.6, null]}, "conductivity_over_relaxation_time_by_axis_1e18_per_ohm_m_s": {"best conducting": {"300 K": [0.05, 0.5, 4.9, null], "600 K": [0.05, 0.5, 4.9, null], "900 K": [0.049, 0.49, 4.8, null]}, "second": {"300 K": [0.05, 0.5, 4.8, null], "600 K": [0.049, 0.49, 4.8, null], "900 K": [0.048, 0.47, 4.6, null]}, "third": {"300 K": [0.048, 0.48, 4.7, null], "600 K": [0.047, 0.47, 4.6, null], "900 K": [0.046, 0.46, 4.5, null]}}, "fermi_level_above_the_conduction_band_bottom_eV": {"300 K": [-0.06, 0.01, 0.13, null], "600 K": [-0.18, -0.05, 0.12, null], "900 K": [-0.31, -0.13, 0.09, null]}, "conductivity_mass_in_electron_masses": {"300 K": [0.57, 0.57, 0.58, null], "600 K": [0.58, 0.58, 0.59, null], "900 K": [0.59, 0.6, 0.61, null]}, "seebeck_mass_in_electron_masses": {"300 K": [0.57, 0.57, 0.57, null], "600 K": [0.57, 0.57, 0.57, null], "900 K": [0.57, 0.57, 0.57, null]}, "highest_power_factor_over_relaxation_time_1e10_W_per_m_K2_s": {"300 K": 3.1, "600 K": 8.7, "900 K": 16}, "doping_at_that_power_factor_per_cm3": {"300 K": 4e+19, "600 K": 1e+20, "900 K": 2e+20}, "seebeck_coefficient_at_that_power_factor_microvolt_per_K": {"300 K": -132, "600 K": -135, "900 K": -134}, "gap_of_these_bands_eV": 8.35}, "structure": {"cell": {"a": 9.259, "b": 6.655, "c": 7.779, "beta": 114.99}, "sites": [["Sr", "4e", 0, 0.4532, 0.25], ["Ga", "4a", 0, 0, 0], ["F", "4e", 0, 0.0619, 0.25], ["F", "8f", 0.0122, 0.2818, 0.9731], ["F", "8f", 0.2177, 0.0185, 0.6116]], "relaxed_in": "r²SCAN", "starting_structure": "a calculated one from the Open Quantum Materials Database"}, "ground_state": {"method": "r²SCAN", "program": "dft", "energy_above_hull_meV_per_atom": 34, "magnetic_order": "none"}, "notes_on_the_results": {"notes": ["The bands are r²SCAN's, corrected by a fit to HSE06's own levels at 39 k-points. Near the edges the fit misses a point that is left out of it by about 5 meV, on average.", "The bands have a gap of 8.35 eV, against a gap of 6.88 eV in r²SCAN with spin–orbit coupling.", "Within 0.3 eV of their bottom, the conduction bands have minima at Γ (one valley).", "A null Seebeck coefficient at one doping is where the Fermi level would lie over 0.5 eV beyond the gap, which wasn't calculated.", "The remaining notes are on the crystal's structure and ground state.", "The crystal lies 34 meV per atom above another structure of this formula, one built by analogy with a form of SrAlF₅, in space group P2_1/c."]}, "run_times": {"this_property": ["r²SCAN+SOC single point with band energies, 5 runs (14 atoms, 48 k-points): from 9 s (bands at 5 k-points) to 88 s (bands at 66 k-points) on 16 vCPUs (Intel Xeon), summing to 2.5 min.", "Gaussian-process model of a hybrid's correction to the bands, 3 runs: 1 s each on 4 vCPUs (AMD EPYC), summing to 3 s.", "HSE06+SOC single point with band energies, 2 runs (14 atoms, 18 k-points, light settings): 83 s (bands at 13 k-points) and 3.0 min (bands at 18 k-points) on 16 vCPUs (Intel Xeon).", "BoltzTraP2, band interpolation and Boltzmann transport (14 atoms, 17 bands, 120 irreducible k-points): 6 s on 4 vCPUs (AMD EPYC).", "BoltzTraP2, band interpolation and search for valleys (14 atoms, 17 bands, 120 irreducible k-points): 3 s on 4 vCPUs (AMD EPYC).", "Together these used 1.8 vCPU-hours."]}}